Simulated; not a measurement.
{"series": "Guests making the same hops into vacancies of amorphous ZrB₂, in which only the guest changes", "guest": "Bi", "host": "amorphous ZrB₂", "what": "One Bi atom on a site of Zr, hopping into a vacancy of that site's element beside it. A real glass needn't diffuse by vacancies, which can close up, above all when it's warm.", "method": "Plane-wave PAW DFT in our DFT code, in neutral cells at the host's own lattice, with a Gaussian smearing of 0.1 eV and no vibrational terms. r²SCAN relaxed the atoms to about 0.025 eV/Å, and ran climbing-image elastic bands to 0.06, at the one k-point (¼, ¼, ¼) and without the program's default test that a top has only one unstable direction. Its energies are single points with a search for lower electronic states, on a shifted 2×2×2 mesh, with a smooth cutoff centred on 510 eV, and are extrapolated to no smearing. PBEsol and RPBE have the same structures, scaled to the host's volume in that functional, with no relaxation or search of their own, so a very low barrier can come out negative. They start from r²SCAN's state, or for a foreign guest from V to Ni afresh, with a moment on it.", "search": "The learned potential PET-MAD-S 1.6 tried 24 random vacancies, each with up to three of its nearest like atoms. 23 stayed open at both ends of a hop with a barrier, and each took its easiest such hop. r²SCAN ran 12 of them for the host's own atom, and these are among those that it confirmed. So they aren't a fair sample of all its sites, and probably favour that atom over a guest. A guest starts from that atom's band. The potential also relaxed three bowed paths for it, and r²SCAN ran the lowest that went another way, if that was about as low. Other neighbours' hops, and the vacancy's way back round the guest, weren't tried.", "definitions": "The substitution energy is that of exchanging a host atom for the guest, with both elements as reservoirs. It and the binding count from any lower state to which the host relaxed once its atom was put back (host_settled_by_eV). A vacancy's formation energy is against its own element too. The binding is positive where the guest makes the vacancy cheaper to form. The barrier is the path's top over its start. The activation over the host's own atom is the guest's barrier, less that atom's on the same hop and less the binding. An element's reference is its crystal, relaxed in each functional: rhombohedral Bi; hexagonal close-packed Zr. A rate is (kT/h) exp(−barrier/kT), with that prefactor assumed, for a guest that is already at the start. It ignores the hop back, and so is no rate of diffusion. Neighbours lie within 0.45 Å of the sum of the two covalent radii. Charges and volumes are Bader's, and are null where the program warned of unstable basins at or beside the guest, and for Be, whose charges proved erratic. Moments are Hirshfeld's, and in a host that is otherwise no magnet a small one on the cell alone may be an artefact. atoms_near lists those within 3.6 Å of the guest, by their x, y and z from it in Å. band is at the one k-point, and gives each image's distance of the guest from its start in Å, and its energy in eV. Of the other bands, an unfinished one was usually stopped as too high, so its top is no saddle, and one to no well ends under 0.05 eV below its top. band's_warnings are the program's own codes. estimated_change_at_a_relaxed_volume_eV comes from the pressures and the bulk modulus, and isn't included in any value.", "lab_check": "This sort of host hasn't been checked. In metallic glasses, changes between guests in the main method's mean activation over the host's own atom missed those in measured activation energies of diffusion by 105% of their size.", "known_errors": "Sites differ, and one guest's barriers in one host scatter by a median 60% of their mean. A missed path leaves a barrier too high. Twice as many bowed paths from another seed moved 48 barriers by a mean of 0.000 eV (0.0% of their mean size). Going from the one k-point to the mesh moved 1309 barriers of voids and vacancies by a mean of 0.05 eV (5% of their mean size), and a 3×3×3 mesh then moved 16 voids' barriers by a mean of 0.02 eV (1% of their mean size). VASP's r²SCAN, on the same structures, differed from 23 barriers by a mean of 0.005 eV (0.5% of their mean size). The test of a top's order left 13 voids' barriers unchanged, 12 of them in metallic glasses. Three more, in trial cells of nitrides, gave no comparison, as the repeat found a lower start. No larger cell was tried.", "the_host": {"cells": "3 periodic cells with no surface, chosen from four or five for a low energy and no strong Bragg peak, though so small a cell can be partly ordered or demixed. Learned potentials quenched them from the melt (NEP89, under 1 GPa, at about 9 and 40 K/ps). The learned PET-MAD-S 1.6 annealed each briefly and kept whichever of 600 or more local disturbances, swaps of unlike atoms among them, lowered it, and r²SCAN relaxed it to about zero stress. Such a glass can still settle further, and a deposited film can be more porous, less pure or crystalline.", "atoms_in_a_cell": {"B": 80, "Zr": 40}, "in_r²SCAN_without_spin": {"density_g_cm3": 5.58, "one_cell's_rough_bulk_modulus_GPa": 190, "states_at_the_Fermi_level_per_eV_and_atom": 0.25, "mean_Bader_charges_e": {"B": -0.79, "Zr": 1.57}}}, "over_the_hops": {"on_Zr_sites": {"substitution_energy_eV": {"count": 4, "mean": {"r²SCAN": 4.87, "PBEsol": 4.6, "RPBE": 4.64}, "r²SCAN's_range": [3.76, 5.59], "r²SCAN's_standard_error": 0.42, "methods'_agreement_beyond_0.05_eV": {"on_each_member's_sign": {"agree": 4, "disagree": 0}, "on_each_pair's_order": {"agree": 5, "disagree": 1}}}, "binding_to_the_vacancy_eV": {"count": 3, "mean": {"r²SCAN": 0.48, "PBEsol": 0.45, "RPBE": 0.46}, "r²SCAN's_range": [0.26, 0.77], "r²SCAN's_standard_error": 0.15, "methods'_agreement_beyond_0.05_eV": {"on_each_member's_sign": {"agree": 3, "disagree": 0}, "on_each_pair's_order": {"agree": 3, "disagree": 0}}}, "barrier_eV": {"count": 3, "mean": {"r²SCAN": 0.99, "PBEsol": 1.0, "RPBE": 0.96}, "r²SCAN's_range": [0.67, 1.44], "r²SCAN's_standard_error": 0.23, "methods'_agreement_beyond_0.05_eV": {"on_each_member's_sign": {"agree": 3, "disagree": 0}, "on_each_pair's_order": {"agree": 3, "disagree": 0}}}, "activation_over_the_host's_own_atom_eV": {"count": 3, "mean": {"r²SCAN": -0.93, "PBEsol": -1.07, "RPBE": -0.97}, "r²SCAN's_range": [-1.48, -0.04], "r²SCAN's_standard_error": 0.45, "methods'_agreement_beyond_0.05_eV": {"on_each_member's_sign": {"agree": 2, "disagree": 0, "too_close_to_tell": 1}, "on_each_pair's_order": {"agree": 3, "disagree": 0}}}}}, "hops": [{"hop": 1, "cell": 1, "between_sites_of": "Zr", "barrier_eV": {"r²SCAN": 1.44, "PBEsol": 1.4, "RPBE": 1.36}, "end_over_start_eV": {"r²SCAN": 1.33, "PBEsol": 1.32, "RPBE": 1.23}, "substitution_energy_eV": {"r²SCAN": 3.76, "PBEsol": 3.53, "RPBE": 3.6}, "binding_to_the_vacancy_eV": {"r²SCAN": 0.4, "PBEsol": 0.36, "RPBE": 0.41}, "activation_over_the_host's_own_atom_eV": {"r²SCAN": -0.04, "PBEsol": -0.16, "RPBE": -0.16}, "barrier_of_the_host's_own_atom_eV": {"r²SCAN": 1.09, "PBEsol": 1.2, "RPBE": 1.11}, "vacancy's_formation_energy_with_no_guest_eV": {"r²SCAN": 4.15, "PBEsol": 4.43, "RPBE": 3.87}, "log10_of_the_hop's_rate_per_s": {"100 °C": {"r²SCAN": -6.6, "PBEsol": -6.0, "RPBE": -5.5, "spread": 1.1}, "400 °C": {"r²SCAN": 2.3, "PBEsol": 2.7, "RPBE": 2.9, "spread": 0.6}}, "in_r²SCAN": {"with_no_vacancy": {"distance_from_the_site_Å": 0.5, "neighbours": {"B": {"count": 3, "shortest_Å": 2.45, "mean_Å": 2.53}, "Zr": {"count": 6, "shortest_Å": 2.94, "mean_Å": 3.13}}, "charge_e": 0.12, "volume_Å³": 21.7, "moment_μB": 0.0}, "at_the_start": {"neighbours": {"B": {"count": 3, "shortest_Å": 2.43, "mean_Å": 2.52}, "Zr": {"count": 6, "shortest_Å": 3.01, "mean_Å": 3.27}}, "charge_e": 0.24, "volume_Å³": 23.3, "moment_μB": 0.0, "atoms_near": "B -1.59 1.85 0.03; B -0.89 -0.86 -2.15; B 1.33 0.86 2.12; B 2.30 0.35 -1.63; B -0.07 -2.34 -1.63; B 2.62 -1.13 -0.83; Zr 0.34 2.86 0.87; Zr 1.76 -1.77 1.73; B -2.15 -1.85 -1.21; B 1.59 -2.50 -1.02; Zr -3.18 -0.07 0.21; B -1.94 1.90 1.68; B 0.35 -3.32 -0.11; B -2.48 1.85 -1.31; Zr -1.53 -2.67 1.35; B 0.80 -0.23 3.30; Zr 3.22 1.05 0.47; B -0.12 -1.64 3.10; B -1.49 -0.71 3.13; B -1.24 3.16 -1.06"}, "at_the_top": {"neighbours": {"B": {"count": 3, "shortest_Å": 2.27, "mean_Å": 2.43}, "Zr": {"count": 5, "shortest_Å": 2.93, "mean_Å": 3.37}}, "charge_e": 0.61, "volume_Å³": 22.1, "moment_μB": 0.0, "atoms_near": "B -1.06 -1.87 -0.72; B 2.30 -0.63 -0.29; B -1.85 1.05 1.52; B -1.49 2.31 0.39; B -2.65 0.95 0.13; B -1.00 -1.20 -2.41; Zr 0.22 1.84 2.27; B 2.77 0.95 -0.38; B 0.38 2.94 0.14; B 2.40 0.15 -1.84; Zr 1.31 -2.22 -1.73; B 2.12 2.27 0.59; B -0.21 -3.24 -0.09; B 2.52 -2.08 0.60; B -1.80 0.70 -2.76; B -0.75 2.23 -2.63; B -0.70 3.33 -1.09; Zr -3.18 -0.88 -1.42"}, "moving_most_across_the_top": "the guest", "at_the_end": {"neighbours": {"B": {"count": 4, "shortest_Å": 2.33, "mean_Å": 2.54}, "Zr": {"count": 5, "shortest_Å": 3.07, "mean_Å": 3.23}}, "charge_e": 0.62, "volume_Å³": 21.0, "moment_μB": 0.0}, "jump_Å": 2.21, "neighbours_left_behind": 6, "other_atoms_that_moved_over_1_Å": [], "band": [[0.0, 0.0], [0.3, 0.17], [0.8, 0.75], [1.2, 1.19], [1.7, 1.41], [2.0, 1.36], [2.2, 1.29]], "moved_with_spin": false, "rise_in_the_cell's_pressure_from_start_to_top_GPa": 0.21, "estimated_change_at_a_relaxed_volume_eV": {"barrier": -0.01}}}, {"hop": 2, "cell": 1, "between_sites_of": "Zr", "barrier_eV": {"r²SCAN": 0.67, "PBEsol": 0.74, "RPBE": 0.66}, "end_over_start_eV": {"r²SCAN": 0.22, "PBEsol": 0.29, "RPBE": 0.17}, "substitution_energy_eV": {"r²SCAN": 4.7, "PBEsol": 4.55, "RPBE": 4.5}, "binding_to_the_vacancy_eV": {"r²SCAN": 0.26, "PBEsol": 0.25, "RPBE": 0.24}, "activation_over_the_host's_own_atom_eV": {"r²SCAN": -1.28, "PBEsol": -1.45, "RPBE": -1.29}, "barrier_of_the_host's_own_atom_eV": {"r²SCAN": 1.7, "PBEsol": 1.94, "RPBE": 1.72}, "vacancy's_formation_energy_with_no_guest_eV": {"r²SCAN": 3.8, "PBEsol": 4.2, "RPBE": 3.57}, "log10_of_the_hop's_rate_per_s": {"100 °C": {"r²SCAN": 3.8, "PBEsol": 2.9, "RPBE": 3.9, "spread": 1.0}, "400 °C": {"r²SCAN": 8.1, "PBEsol": 7.6, "RPBE": 8.2, "spread": 0.6}}, "in_r²SCAN": {"with_no_vacancy": {"distance_from_the_site_Å": 0.6, "neighbours": {"B": {"count": 3, "shortest_Å": 2.6, "mean_Å": 2.65}, "Zr": {"count": 7, "shortest_Å": 2.9, "mean_Å": 3.22}}, "charge_e": 0.14, "volume_Å³": 22.0, "moment_μB": 0.0}, "at_the_start": {"neighbours": {"B": {"count": 3, "shortest_Å": 2.45, "mean_Å": 2.54}, "Zr": {"count": 5, "shortest_Å": 2.89, "mean_Å": 3.19}}, "charge_e": 0.25, "volume_Å³": 23.4, "moment_μB": 0.0, "atoms_near": "B -0.08 -1.44 1.98; B -0.47 -2.43 0.53; B 1.83 -1.84 -0.41; B 0.82 2.25 1.49; Zr 1.07 2.52 -0.93; B 1.22 -1.84 -1.94; Zr 0.11 0.05 -2.98; B -0.46 -0.13 2.97; B -2.36 0.35 -1.92; B 0.28 1.43 2.74; B -1.39 1.93 -2.09; Zr -1.91 -2.12 -1.41; Zr 2.90 0.01 -1.48; B 0.55 -3.15 -0.84; B -3.30 -0.17 -0.40; B -2.23 0.55 2.42; B -3.24 0.86 1.14"}, "at_the_top": {"neighbours": {"B": {"count": 4, "shortest_Å": 2.34, "mean_Å": 2.52}, "Zr": {"count": 3, "shortest_Å": 2.92, "mean_Å": 3.07}}, "charge_e": 0.44, "volume_Å³": 24.2, "moment_μB": 0.0, "atoms_near": "B -1.44 -1.35 1.25; B 0.83 -1.95 -1.25; B -0.37 2.41 0.86; B -0.90 1.48 2.06; B -1.67 -0.06 2.31; B 2.31 -1.66 -0.52; B -1.71 -2.33 -0.18; Zr 1.82 0.07 -2.29; Zr -0.12 2.52 -1.59; B 1.25 2.72 0.43; B 2.36 2.11 -0.74; B 0.16 -1.82 -2.70; B 0.81 2.35 2.14; Zr 0.61 -3.16 0.70; B 2.80 -1.61 1.21; B -0.61 -3.06 -1.56"}, "moving_most_across_the_top": "the guest", "at_the_end": {"neighbours": {"B": {"count": 6, "shortest_Å": 2.61, "mean_Å": 2.67}, "Zr": {"count": 5, "shortest_Å": 3.07, "mean_Å": 3.32}}, "charge_e": 0.51, "volume_Å³": 22.9, "moment_μB": 0.0}, "jump_Å": 2.55, "neighbours_left_behind": 4, "other_atoms_that_moved_over_1_Å": [], "band": [[0.0, 0.0], [0.4, 0.11], [0.8, 0.45], [1.4, 0.68], [2.0, 0.37], [2.4, 0.17], [2.5, 0.12], [2.5, 0.05]], "moved_with_spin": false, "rise_in_the_cell's_pressure_from_start_to_top_GPa": 0.4, "estimated_change_at_a_relaxed_volume_eV": {"barrier": -0.02}}}, {"hop": 3, "cell": 2, "between_sites_of": "Zr", "barrier_eV": {"r²SCAN": 0.84, "PBEsol": 0.86, "RPBE": 0.85}, "end_over_start_eV": {"r²SCAN": -0.61, "PBEsol": -0.71, "RPBE": -0.65}, "substitution_energy_eV": {"r²SCAN": 5.44, "PBEsol": 5.18, "RPBE": 5.22}, "binding_to_the_vacancy_eV": {"r²SCAN": 0.77, "PBEsol": 0.74, "RPBE": 0.74}, "activation_over_the_host's_own_atom_eV": {"r²SCAN": -1.48, "PBEsol": -1.58, "RPBE": -1.46}, "barrier_of_the_host's_own_atom_eV": {"r²SCAN": 1.54, "PBEsol": 1.71, "RPBE": 1.58}, "vacancy's_formation_energy_with_no_guest_eV": {"r²SCAN": 5.12, "PBEsol": 5.4, "RPBE": 4.78}, "log10_of_the_hop's_rate_per_s": {"100 °C": {"r²SCAN": 1.6, "PBEsol": 1.2, "RPBE": 1.4, "spread": 0.4}, "400 °C": {"r²SCAN": 6.9, "PBEsol": 6.7, "RPBE": 6.8, "spread": 0.2}}, "in_r²SCAN": {"with_no_vacancy": {"distance_from_the_site_Å": 0.3, "neighbours": {"B": {"count": 6, "shortest_Å": 2.39, "mean_Å": 2.58}, "Zr": {"count": 5, "shortest_Å": 2.89, "mean_Å": 3.05}}, "charge_e": 0.38, "volume_Å³": 19.8, "moment_μB": 0.0}, "at_the_start": {"neighbours": {"B": {"count": 6, "shortest_Å": 2.36, "mean_Å": 2.52}, "Zr": {"count": 4, "shortest_Å": 2.98, "mean_Å": 3.04}}, "charge_e": 0.41, "volume_Å³": 21.0, "moment_μB": 0.0, "atoms_near": "B 1.85 -0.20 -1.45; B -0.36 -2.35 -0.21; B 1.02 0.52 2.25; B -1.27 -1.84 1.24; B 1.16 1.40 -1.85; B -2.51 -0.68 0.74; B 0.15 1.98 2.10; Zr -0.24 -1.44 -2.60; Zr -2.62 1.09 -1.05; B -0.16 2.54 -1.65; Zr 2.66 1.44 0.56; Zr -1.37 0.12 2.76; B -0.98 2.97 -0.19; B -1.33 2.45 1.44; B 3.45 -0.56 -0.77"}, "at_the_top": {"neighbours": {"B": {"count": 4, "shortest_Å": 2.2, "mean_Å": 2.33}, "Zr": {"count": 3, "shortest_Å": 2.9, "mean_Å": 3.12}}, "charge_e": 0.54, "volume_Å³": 22.2, "moment_μB": 0.0, "atoms_near": "B -1.17 -1.77 -0.59; B 1.08 0.41 -1.94; B 0.30 1.18 1.98; B -2.07 -1.21 0.88; Zr 1.97 2.12 0.23; B 0.27 1.93 -2.19; B 2.74 0.09 -1.18; B 0.20 -2.92 -1.02; B -0.58 2.59 1.68; B 1.99 0.70 2.35; Zr -0.98 -0.74 -2.96; B -3.21 -0.01 0.34; Zr -2.10 0.75 2.35; B -1.69 -1.70 2.49"}, "moving_most_across_the_top": "the guest", "at_the_end": {"neighbours": {"B": {"count": 6, "shortest_Å": 2.45, "mean_Å": 2.6}, "Zr": {"count": 5, "shortest_Å": 3.16, "mean_Å": 3.46}}, "charge_e": 0.92, "volume_Å³": 19.7, "moment_μB": 0.0}, "jump_Å": 2.37, "neighbours_left_behind": 6, "other_atoms_that_moved_over_1_Å": [], "band": [[0.0, 0.0], [0.3, 0.18], [0.6, 0.6], [1.1, 0.92], [1.5, 0.55], [2.0, -0.27], [2.4, -0.49]], "moved_with_spin": false, "rise_in_the_cell's_pressure_from_start_to_top_GPa": -0.05, "estimated_change_at_a_relaxed_volume_eV": {"barrier": 0.0}}}, {"hop": 4, "cell": 3, "between_sites_of": "Zr", "no_barrier": "From both sites the guest relaxed to within 1 Å of one place, so it makes no hop between them.", "no_binding": "The guest's places with and without the vacancy are 2.2 Å apart, so the difference between two sites would count as binding.", "doubts": ["At the start, the guest lies over 1 Å from its place in the hop of the host's own atom."], "substitution_energy_eV": {"r²SCAN": 5.59, "PBEsol": 5.13, "RPBE": 5.23}, "barrier_of_the_host's_own_atom_eV": {"r²SCAN": 0.85, "PBEsol": 0.74, "RPBE": 0.92}, "vacancy's_formation_energy_with_no_guest_eV": {"r²SCAN": 3.72, "PBEsol": 4.1, "RPBE": 3.45}, "in_r²SCAN": {"with_no_vacancy": {"distance_from_the_site_Å": 0.2, "neighbours": {"B": {"count": 6, "shortest_Å": 2.48, "mean_Å": 2.54}, "Zr": {"count": 7, "shortest_Å": 3.09, "mean_Å": 3.27}}, "charge_e": 0.39, "volume_Å³": 21.1, "moment_μB": 0.0}, "at_the_start": {"neighbours": {"B": {"count": 4, "shortest_Å": 2.55, "mean_Å": 2.62}, "Zr": {"count": 4, "shortest_Å": 3.15, "mean_Å": 3.31}}, "charge_e": 0.57, "volume_Å³": 24.2, "moment_μB": 0.0, "atoms_near": "B -0.48 -2.06 1.44; B -2.02 -1.36 0.90; B -1.86 1.88 0.18; B -2.29 0.35 1.31; B 2.22 -1.61 -0.99; B 1.08 -1.66 -2.22; B -1.75 1.88 -1.75; B 1.89 2.32 -0.93; Zr -0.60 -0.01 -3.09; B 0.78 2.10 -2.29; B 3.18 -0.47 -0.10; Zr -3.05 -0.05 -1.07; Zr 2.16 -2.01 1.50; Zr 2.36 0.40 -2.61; B 0.11 -1.93 2.97; B 1.91 2.87 0.83; B 3.31 1.25 -0.62"}}}], "run_times": ["r²SCAN relaxations and elastic bands in our DFT code, for a hop into a vacancy, 4 runs (119 atoms): 21 to 36 s each on one H200.", "searches for lower electronic states, and single points in r²SCAN, PBEsol and RPBE, in our DFT code, 5 runs (119 to 120 atoms): 20 to 60 s each on one H200.", "a search for paths on the learned potential PET-MAD-S 1.6, 4 runs (119 atoms): 44 to 422 s each on 4 vCPUs (Intel Xeon).", "r²SCAN relaxations and elastic bands in our DFT code, for a hop into a vacancy, 4 runs (119 atoms): 17 to 38 s each on one H100.", "searches for lower electronic states, and single points in r²SCAN, PBEsol and RPBE, in our DFT code, 10 runs (119 to 120 atoms): 22 to 62 s each on one H100.", "r²SCAN relaxations in our DFT code, of a guest on the host's site, 4 runs (120 atoms): 87 to 130 s each on 8 vCPUs (AMD EPYC 9755).", "r²SCAN relaxation of an element's crystal in our DFT code, 2 runs (2 atoms): 12 to 18 s each on 8 vCPUs (AMD EPYC).", "PBEsol relaxation of an element's crystal in our DFT code, 2 runs (2 atoms): 8 to 12 s each on 8 vCPUs (AMD EPYC).", "RPBE relaxation of an element's crystal in our DFT code, 2 runs (2 atoms): 9 to 13 s each on 8 vCPUs (AMD EPYC)."]}